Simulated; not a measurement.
{"formula": "CsCuHfSe2S", "space_group": "Cmcm", "property": "effective masses", "method": {"name": "r²SCAN+rVV10 without spin–orbit coupling or phonons, as the bare bands' conductivity masses, averaged over each edge's carriers at 300 K", "program": "The DFT code and BoltzTraP2 26.3.1"}, "notes": ["A carrier's mass is the harmonic mean over directions.", "The distance to the next band is the least at one k-point, among the states within 0.1 eV of the edge.", "The remaining notes are on the crystal's structure and ground state.", "r²SCAN+rVV10 puts Cu's and Ag's filled d levels too high, so such a compound's gap is typically 0.6 to 1.1 eV too narrow, and can close."], "caution": "Some of these results are doubtful; see the notes after them.", "values": {"electron_mass_mₑ": 0.6, "electron_masses_by_direction_mₑ": {"along a": 0.22, "along c": 3.5, "along b": 12}, "electron_density_of_states_mass_mₑ": 1.8, "effective_density_of_conduction_states_at_300_K_per_cm3": 5.8e+19, "conduction_bottom_at": "Γ", "distance_to_the_next_conduction_band_eV": 0.0, "hole_mass_mₑ": 0.58, "hole_masses_by_direction_mₑ": {"along a": 0.26, "along c": 0.85, "along b": 12}, "hole_density_of_states_mass_mₑ": 1.1, "effective_density_of_valence_states_at_300_K_per_cm3": 2.9e+19, "valence_top_at": "Γ", "distance_to_the_next_valence_band_eV": 0.27}, "structure": {"cell": {"a": 3.836, "b": 15.682, "c": 9.915}, "sites": [["Cs", "4c", 0, 0.2624, 0.25], ["Cu", "4c", 0, 0.5329, 0.25], ["Hf", "4a", 0, 0, 0], ["Se", "8f", 0, 0.3837, 0.5473], ["S", "4c", 0, 0.9501, 0.25]], "relaxed_in": "r²SCAN+rVV10", "starting_structure": "a calculated one from the Open Quantum Materials Database"}, "ground_state": {"method": "r²SCAN+rVV10", "program": "dft", "energy_above_hull_meV_per_atom": 0, "magnetic_order": "none"}, "notes_on_the_results": {"notes": ["The gap of these bands, 0.75 eV, is well under HSE06's with spin–orbit coupling, 1.32, so a light band's mass is probably too light."], "on_the_method": {"known_error": "These bands' gap is far from HSE06's, which our tests don't cover, and a light band's mass can then be off by a factor of two or more."}}, "run_times": {"this_property": ["r²SCAN+rVV10 single point with band energies, 5 runs (12 atoms, 80 k-points): from 12 s (bands at 64 k-points) to 27 s (bands at 246 k-points) on 16 vCPUs (Intel Xeon), summing to 99 s.", "r²SCAN+rVV10 single point with band energies (12 atoms, 80 k-points, bands at 18 k-points): 28 s on 4 vCPUs (Intel Xeon).", "BoltzTraP2, band interpolation and Boltzmann transport (12 atoms, 4 bands, 424 irreducible k-points): 14 s on 4 vCPUs (AMD EPYC).", "Together these used 29 vCPU-minutes."]}}